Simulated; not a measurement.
{"series": "Ions by the loss of X from ScHX2, in the gas", "what_changes": "the ligand X", "about": "These values are gathered from the members' own records, and the series may have further members that aren't given here. A pair of members is compared in the methods that have both. The methods disagree on it if two put it in opposite orders, each by more than any stated margin, and it's otherwise too close to tell if one is within that margin. Signs are counted likewise. A percentage is null where the mean size is within the margin. Agreement between methods doesn't show that they're right.", "quantities": [{"quantity": "the threshold at 0 K of dissociative attachment, with the electron on what is lost, in eV", "methods_and_checks": ["A threshold is the least energy that an electron has to bring for the parts at rest, with no barrier or resonance calculated, and a negative one means that the step gives out energy. Single points in PySCF, in a triple-zeta basis with diffuse functions (quadruple zeta for CCSD(T)), on ωB97X-D3(BJ) structures, with a shared spin–orbit shift and, unless the value is vertical, zero-point energy. A member may never have been made. Each ion has the lowest form that any start reached. Other isomers weren't searched for, and may lie lower. Thresholds of attachment aren't checked against measurements."], "members": [{"member": "e⁻ + ScCp2H → ScCpH + Cp⁻ (X = Cp)", "ωB97M-V": 2.57, "PBE0-D3(BJ)": 2.61, "r²SCAN-D4": 2.69, "B2GP-PLYP-D3(BJ)": 2.85}, {"member": "e⁻ + ScHEt2 → ScHEt + C2H5⁻ (X = Et)", "note": "ScHEt2 has 2 further Sc–C contacts at a bonding distance (2.55 Å) and 2 further Sc–H contacts at a bonding distance (2.23 Å). ScHEt has 1 further Sc–C contact at a bonding distance (2.48 Å).", "ωB97M-V": 3.11, "PBE0-D3(BJ)": 3.15, "r²SCAN-D4": 3.13, "B2GP-PLYP-D3(BJ)": 3.21, "CCSD(T)": 3.25}, {"member": "e⁻ + ScH(iPr)2 → ScH(iPr) + iPr⁻ (X = iPr, isopropyl)", "note": "ScH(iPr)2 has 4 further Sc–H contacts at a bonding distance (2.27, 2.30 Å).", "ωB97M-V": 2.95, "PBE0-D3(BJ)": 2.99, "r²SCAN-D4": 2.97, "B2GP-PLYP-D3(BJ)": 3.05, "CCSD(T)": 3.07}, {"member": "e⁻ + ScH(tBu)2 → ScH(tBu) + tBu⁻ (X = tBu, tert-butyl)", "note": "ScH(tBu)2 has 1 further Sc–H contact at a bonding distance (2.30 Å) and 1 further Sc–C contact at a bonding distance (2.42 Å).", "ωB97M-V": 2.74, "PBE0-D3(BJ)": 2.72, "r²SCAN-D4": 2.66, "B2GP-PLYP-D3(BJ)": 2.8}, {"member": "e⁻ + ScH(vinyl)2 → ScH(vinyl) + C2H3⁻ (X = vinyl, vinyl)", "note": "ScH(vinyl)2 has 2 further Sc–C contacts at a bonding distance (2.46 Å) and 2 further Sc–H contacts at a bonding distance (2.19 Å). ScH(vinyl) has 1 further Sc–C contact at a bonding distance (2.50 Å) and 1 further Sc–H contact at a bonding distance (2.24 Å).", "ωB97M-V": 2.87, "PBE0-D3(BJ)": 2.94, "r²SCAN-D4": 2.98, "B2GP-PLYP-D3(BJ)": 3.01, "CCSD(T)": 3.05}, {"member": "e⁻ + ScHCl2 → ScHCl + Cl⁻ (X = Cl)", "ωB97M-V": 1.58, "PBE0-D3(BJ)": 1.64, "r²SCAN-D4": 1.7, "B2GP-PLYP-D3(BJ)": 1.75, "CCSD(T)": 1.82}, {"member": "e⁻ + ScH(NHMe)2 → ScH(NHMe) + NHMe⁻ (X = NHMe, methylamido)", "ωB97M-V": 3.68, "PBE0-D3(BJ)": 3.68, "r²SCAN-D4": 3.67, "B2GP-PLYP-D3(BJ)": 3.77, "CCSD(T)": 3.81}, {"member": "e⁻ + ScH(NMe2)2 → ScH(NMe2) + NMe2⁻ (X = NMe2, dimethylamido)", "ωB97M-V": 3.36, "PBE0-D3(BJ)": 3.32, "r²SCAN-D4": 3.28, "B2GP-PLYP-D3(BJ)": 3.47, "CCSD(T)": 3.53}, {"member": "e⁻ + ScH(NEtMe)2 → ScH(NEtMe) + NEtMe⁻ (X = NEtMe, ethylmethylamido)", "note": "ScH(NEtMe) has 1 further Sc–C contact at a bonding distance (2.63 Å).", "ωB97M-V": 3.19, "PBE0-D3(BJ)": 3.17, "r²SCAN-D4": 3.09, "B2GP-PLYP-D3(BJ)": 3.35}, {"member": "e⁻ + ScH(OMe)2 → ScH(OMe) + OCH3⁻ (X = OMe, methoxo)", "ωB97M-V": 3.54, "PBE0-D3(BJ)": 3.46, "r²SCAN-D4": 3.47, "B2GP-PLYP-D3(BJ)": 3.65, "CCSD(T)": 3.75}, {"member": "e⁻ + ScH(OiPr)2 → ScH(OiPr) + OiPr⁻ (X = OiPr, isopropoxo)", "ωB97M-V": 3.36, "PBE0-D3(BJ)": 3.3, "r²SCAN-D4": 3.26, "B2GP-PLYP-D3(BJ)": 3.47}], "agreement": {"margin": 0.05, "all methods": {"on_each_member's_sign": {"agree": 11, "disagree": 0}, "on_each_pair's_order": {"agree": 51, "disagree": 0, "too_close_to_tell": 4}}, "PBE0-D3(BJ) against ωB97M-V": {"on_each_member's_sign": {"agree": 11, "disagree": 0}, "on_each_pair's_order": {"agree": 52, "disagree": 0, "too_close_to_tell": 3}, "mean_difference": 0.00273, "mean_absolute_difference_as_percent_of_the_mean_size": 1.4, "mean_absolute_difference_in_changes_between_members_as_percent_of_their_mean_size": 9.5}, "r²SCAN-D4 against ωB97M-V": {"on_each_member's_sign": {"agree": 11, "disagree": 0}, "on_each_pair's_order": {"agree": 51, "disagree": 0, "too_close_to_tell": 4}, "mean_difference": -0.00455, "mean_absolute_difference_as_percent_of_the_mean_size": 2.5, "mean_absolute_difference_in_changes_between_members_as_percent_of_their_mean_size": 16.3}, "B2GP-PLYP-D3(BJ) against ωB97M-V": {"on_each_member's_sign": {"agree": 11, "disagree": 0}, "on_each_pair's_order": {"agree": 52, "disagree": 0, "too_close_to_tell": 3}, "mean_difference": 0.13, "mean_absolute_difference_as_percent_of_the_mean_size": 4.3, "mean_absolute_difference_in_changes_between_members_as_percent_of_their_mean_size": 9.6}, "CCSD(T) against ωB97M-V": {"on_each_member's_sign": {"agree": 7, "disagree": 0}, "on_each_pair's_order": {"agree": 20, "disagree": 0, "too_close_to_tell": 1}, "mean_difference": 0.17, "mean_absolute_difference_as_percent_of_the_mean_size": 5.6, "mean_absolute_difference_in_changes_between_members_as_percent_of_their_mean_size": 7.0}}}, {"quantity": "the threshold at 0 K of dissociative ionisation, in eV", "methods_and_checks": ["A threshold is the least energy that an electron has to bring for the parts at rest, with no barrier or resonance calculated, and a negative one means that the step gives out energy. Single points in PySCF, in a triple-zeta basis with diffuse functions (quadruple zeta for CCSD(T)), on ωB97X-D3(BJ) structures, with a shared spin–orbit shift and, unless the value is vertical, zero-point energy. A member may never have been made. Each ion has the lowest form that any start reached. Other isomers weren't searched for, and may lie lower. The check that follows covers only the members that are marked as within it. On 16 measured thresholds of dissociative ionisation (of halomethanes, three hydrides and three carbonyls), ωB97M-V is off by a mean of 0.25 eV (2.1%), which passes the limit of 3% that was set beforehand, as do its trends."], "members": [{"member": "e⁻ + ScCp2H → ScCpH⁺ + Cp + 2 e⁻ (X = Cp)", "ωB97M-V": 10.26, "PBE0-D3(BJ)": 10.18, "r²SCAN-D4": 10.14, "B2GP-PLYP-D3(BJ)": 10.49}, {"member": "e⁻ + ScHEt2 → ScHEt⁺ + C2H5 + 2 e⁻ (X = Et)", "note": "ScHEt2 has 2 further Sc–C contacts at a bonding distance (2.55 Å) and 2 further Sc–H contacts at a bonding distance (2.23 Å).", "ωB97M-V": 8.72, "PBE0-D3(BJ)": 8.63, "r²SCAN-D4": 8.53, "B2GP-PLYP-D3(BJ)": 8.76, "CCSD(T)": 8.91}, {"member": "e⁻ + ScH(iPr)2 → ScH(iPr)⁺ + iPr + 2 e⁻ (X = iPr, isopropyl)", "note": "ScH(iPr)2 has 4 further Sc–H contacts at a bonding distance (2.27, 2.30 Å).", "ωB97M-V": 8.26, "PBE0-D3(BJ)": 8.21, "r²SCAN-D4": 8.14, "B2GP-PLYP-D3(BJ)": 8.32, "CCSD(T)": 8.5}, {"member": "e⁻ + ScH(tBu)2 → ScH(tBu)⁺ + tBu + 2 e⁻ (X = tBu, tert-butyl)", "note": "ScH(tBu)2 has 1 further Sc–H contact at a bonding distance (2.30 Å) and 1 further Sc–C contact at a bonding distance (2.42 Å).", "ωB97M-V": 8.16, "PBE0-D3(BJ)": 8.05, "r²SCAN-D4": 7.98, "B2GP-PLYP-D3(BJ)": 8.23}, {"member": "e⁻ + ScH(vinyl)2 → ScH(vinyl)⁺ + C2H3 + 2 e⁻ (X = vinyl, vinyl)", "note": "ScH(vinyl)2 has 2 further Sc–C contacts at a bonding distance (2.46 Å) and 2 further Sc–H contacts at a bonding distance (2.19 Å).", "ωB97M-V": 9.62, "PBE0-D3(BJ)": 9.5, "r²SCAN-D4": 9.41, "B2GP-PLYP-D3(BJ)": 9.7, "CCSD(T)": 9.82}, {"member": "e⁻ + ScHCl2 → ScHCl⁺ + Cl + 2 e⁻ (X = Cl)", "ωB97M-V": 12.11, "PBE0-D3(BJ)": 12.09, "r²SCAN-D4": 12.12, "B2GP-PLYP-D3(BJ)": 12.2, "CCSD(T)": 12.26}, {"member": "e⁻ + ScH(NHMe)2 → ScH(NHMe)⁺ + NHMe + 2 e⁻ (X = NHMe, methylamido)", "ωB97M-V": 10.01, "PBE0-D3(BJ)": 9.91, "r²SCAN-D4": 9.81, "B2GP-PLYP-D3(BJ)": 10.12, "CCSD(T)": 10.26}, {"member": "e⁻ + ScH(NMe2)2 → ScH(NMe2)⁺ + NMe2 + 2 e⁻ (X = NMe2, dimethylamido)", "ωB97M-V": 9.62, "PBE0-D3(BJ)": 9.54, "r²SCAN-D4": 9.44, "B2GP-PLYP-D3(BJ)": 9.74, "CCSD(T)": 9.89}, {"member": "e⁻ + ScH(NEtMe)2 → ScH(NEtMe)⁺ + NEtMe + 2 e⁻ (X = NEtMe, ethylmethylamido)", "ωB97M-V": 9.32, "PBE0-D3(BJ)": 9.22, "r²SCAN-D4": 9.12, "B2GP-PLYP-D3(BJ)": 9.43}, {"member": "e⁻ + ScH(OMe)2 → ScH(OMe)⁺ + OCH3 + 2 e⁻ (X = OMe, methoxo)", "ωB97M-V": 11.06, "PBE0-D3(BJ)": 10.92, "r²SCAN-D4": 10.87, "B2GP-PLYP-D3(BJ)": 11.23, "CCSD(T)": 11.37}, {"member": "e⁻ + ScH(OiPr)2 → ScH(OiPr)⁺ + OiPr + 2 e⁻ (X = OiPr, isopropoxo)", "ωB97M-V": 11.03, "PBE0-D3(BJ)": 10.88, "r²SCAN-D4": 10.82, "B2GP-PLYP-D3(BJ)": 11.19}], "agreement": {"margin": 0.05, "all methods": {"on_each_member's_sign": {"agree": 11, "disagree": 0}, "on_each_pair's_order": {"agree": 53, "disagree": 0, "too_close_to_tell": 2}}, "PBE0-D3(BJ) against ωB97M-V": {"on_each_member's_sign": {"agree": 11, "disagree": 0}, "on_each_pair's_order": {"agree": 53, "disagree": 0, "too_close_to_tell": 2}, "mean_difference": -0.0945, "mean_absolute_difference_as_percent_of_the_mean_size": 1.0, "mean_absolute_difference_in_changes_between_members_as_percent_of_their_mean_size": 3.0}, "r²SCAN-D4 against ωB97M-V": {"on_each_member's_sign": {"agree": 11, "disagree": 0}, "on_each_pair's_order": {"agree": 53, "disagree": 0, "too_close_to_tell": 2}, "mean_difference": -0.163, "mean_absolute_difference_as_percent_of_the_mean_size": 1.7, "mean_absolute_difference_in_changes_between_members_as_percent_of_their_mean_size": 4.4}, "B2GP-PLYP-D3(BJ) against ωB97M-V": {"on_each_member's_sign": {"agree": 11, "disagree": 0}, "on_each_pair's_order": {"agree": 53, "disagree": 0, "too_close_to_tell": 2}, "mean_difference": 0.113, "mean_absolute_difference_as_percent_of_the_mean_size": 1.1, "mean_absolute_difference_in_changes_between_members_as_percent_of_their_mean_size": 4.4}, "CCSD(T) against ωB97M-V": {"on_each_member's_sign": {"agree": 7, "disagree": 0}, "on_each_pair's_order": {"agree": 20, "disagree": 0, "too_close_to_tell": 1}, "mean_difference": 0.23, "mean_absolute_difference_as_percent_of_the_mean_size": 2.3, "mean_absolute_difference_in_changes_between_members_as_percent_of_their_mean_size": 4.2}}}, {"quantity": "the threshold at 0 K of dissociative attachment, with the electron on what remains, in eV", "methods_and_checks": ["A threshold is the least energy that an electron has to bring for the parts at rest, with no barrier or resonance calculated, and a negative one means that the step gives out energy. Single points in PySCF, in a triple-zeta basis with diffuse functions (quadruple zeta for CCSD(T)), on ωB97X-D3(BJ) structures, with a shared spin–orbit shift and, unless the value is vertical, zero-point energy. A member may never have been made. Each ion has the lowest form that any start reached. Other isomers weren't searched for, and may lie lower. Thresholds of attachment aren't checked against measurements."], "members": [{"member": "e⁻ + ScCp2H → ScCpH⁻ + Cp (X = Cp)", "note": "The triplet of ScCpH⁻ lies too close to its singlet to be sure of its spin. In ωB97M-V, ScCpH⁻ is a mixture of spins (⟨S²⟩ is 0.63, against 0.00 for a pure singlet), and no energy is corrected for that.", "ωB97M-V": 4.11, "PBE0-D3(BJ)": 3.92, "r²SCAN-D4": 3.82, "B2GP-PLYP-D3(BJ)": 4.33}, {"member": "e⁻ + ScHEt2 → ScHEt⁻ + C2H5 (X = Et)", "note": "ScHEt2 has 2 further Sc–C contacts at a bonding distance (2.55 Å) and 2 further Sc–H contacts at a bonding distance (2.23 Å). In ωB97M-V, ScHEt⁻ is a mixture of spins (⟨S²⟩ is 0.17, against 0.00 for a pure singlet), and no energy is corrected for that.", "ωB97M-V": 2.21, "PBE0-D3(BJ)": 2.07, "r²SCAN-D4": 2.0, "B2GP-PLYP-D3(BJ)": 2.27, "CCSD(T)": 2.21}, {"member": "e⁻ + ScH(iPr)2 → ScH(iPr)⁻ + iPr (X = iPr, isopropyl)", "note": "ScH(iPr)2 has 4 further Sc–H contacts at a bonding distance (2.27, 2.30 Å). In ωB97M-V, ScH(iPr)⁻ is a mixture of spins (⟨S²⟩ is 0.22, against 0.00 for a pure singlet), and no energy is corrected for that.", "ωB97M-V": 2.06, "PBE0-D3(BJ)": 1.96, "r²SCAN-D4": 1.9, "B2GP-PLYP-D3(BJ)": 2.17, "CCSD(T)": 2.08}, {"member": "e⁻ + ScH(tBu)2 → ScH(tBu)⁻ + tBu (X = tBu, tert-butyl)", "note": "ScH(tBu)2 has 1 further Sc–H contact at a bonding distance (2.30 Å) and 1 further Sc–C contact at a bonding distance (2.42 Å). In ωB97M-V, ScH(tBu)⁻ is a mixture of spins (⟨S²⟩ is 0.23, against 0.00 for a pure singlet), and no energy is corrected for that.", "ωB97M-V": 1.97, "PBE0-D3(BJ)": 1.84, "r²SCAN-D4": 1.75, "B2GP-PLYP-D3(BJ)": 2.1}, {"member": "e⁻ + ScH(vinyl)2 → ScH(vinyl)⁻ + C2H3 (X = vinyl, vinyl)", "note": "ScH(vinyl)2 has 2 further Sc–C contacts at a bonding distance (2.46 Å) and 2 further Sc–H contacts at a bonding distance (2.19 Å). In ωB97M-V, ScH(vinyl)⁻ is a mixture of spins (⟨S²⟩ is 0.27, against 0.00 for a pure singlet), and no energy is corrected for that.", "ωB97M-V": 3.03, "PBE0-D3(BJ)": 2.85, "r²SCAN-D4": 2.78, "B2GP-PLYP-D3(BJ)": 3.13, "CCSD(T)": 3.04}, {"member": "e⁻ + ScHCl2 → ScHCl⁻ + Cl (X = Cl)", "note": "In ωB97M-V, ScHCl⁻ is a mixture of spins (⟨S²⟩ is 0.27, against 0.00 for a pure singlet), and no energy is corrected for that.", "ωB97M-V": 4.16, "PBE0-D3(BJ)": 4.11, "r²SCAN-D4": 4.18, "B2GP-PLYP-D3(BJ)": 4.32, "CCSD(T)": 4.21}, {"member": "e⁻ + ScH(NHMe)2 → ScH(NHMe)⁻ + NHMe (X = NHMe, methylamido)", "note": "In the reference determinant of CCSD(T), ScH(NHMe)⁻ is a mixture of spins (⟨S²⟩ is 0.51, against 0.00 for a pure singlet), which makes CCSD(T) less sure.", "ωB97M-V": 3.45, "PBE0-D3(BJ)": 3.33, "r²SCAN-D4": 3.25, "B2GP-PLYP-D3(BJ)": 3.5, "CCSD(T)": 3.47}, {"member": "e⁻ + ScH(NMe2)2 → ScH(NMe2)⁻ + NMe2 (X = NMe2, dimethylamido)", "note": "In the reference determinant of CCSD(T), ScH(NMe2)⁻ is a mixture of spins (⟨S²⟩ is 0.58, against 0.00 for a pure singlet), which makes CCSD(T) less sure.", "ωB97M-V": 3.23, "PBE0-D3(BJ)": 3.12, "r²SCAN-D4": 3.02, "B2GP-PLYP-D3(BJ)": 3.33, "CCSD(T)": 3.29}, {"member": "e⁻ + ScH(NEtMe)2 → ScH(NEtMe)⁻ (rearranged) + NEtMe (X = NEtMe, ethylmethylamido)", "note": "ScH(NEtMe)⁻ has 1 stretched or broken Sc–C bond (4.08 Å). So this value isn't comparable with an intact ion's.", "ωB97M-V": 3.2, "PBE0-D3(BJ)": 3.09, "r²SCAN-D4": 2.99, "B2GP-PLYP-D3(BJ)": 3.31}, {"member": "e⁻ + ScH(OMe)2 → ScH(OMe)⁻ + OCH3 (X = OMe, methoxo)", "note": "In the reference determinant of CCSD(T), ScH(OMe)⁻ is a mixture of spins (⟨S²⟩ is 0.55, against 0.00 for a pure singlet), which makes CCSD(T) less sure.", "ωB97M-V": 4.38, "PBE0-D3(BJ)": 4.2, "r²SCAN-D4": 4.18, "B2GP-PLYP-D3(BJ)": 4.53, "CCSD(T)": 4.5}, {"member": "e⁻ + ScH(OiPr)2 → ScH(OiPr)⁻ + OiPr (X = OiPr, isopropoxo)", "ωB97M-V": 4.45, "PBE0-D3(BJ)": 4.28, "r²SCAN-D4": 4.25, "B2GP-PLYP-D3(BJ)": 4.61}], "agreement": {"margin": 0.05, "all methods": {"on_each_member's_sign": {"agree": 11, "disagree": 0}, "on_each_pair's_order": {"agree": 52, "disagree": 0, "too_close_to_tell": 3}}, "PBE0-D3(BJ) against ωB97M-V": {"on_each_member's_sign": {"agree": 11, "disagree": 0}, "on_each_pair's_order": {"agree": 53, "disagree": 0, "too_close_to_tell": 2}, "mean_difference": -0.135, "mean_absolute_difference_as_percent_of_the_mean_size": 4.1, "mean_absolute_difference_in_changes_between_members_as_percent_of_their_mean_size": 4.6}, "r²SCAN-D4 against ωB97M-V": {"on_each_member's_sign": {"agree": 11, "disagree": 0}, "on_each_pair's_order": {"agree": 52, "disagree": 0, "too_close_to_tell": 3}, "mean_difference": -0.194, "mean_absolute_difference_as_percent_of_the_mean_size": 6.0, "mean_absolute_difference_in_changes_between_members_as_percent_of_their_mean_size": 6.7}, "B2GP-PLYP-D3(BJ) against ωB97M-V": {"on_each_member's_sign": {"agree": 11, "disagree": 0}, "on_each_pair's_order": {"agree": 53, "disagree": 0, "too_close_to_tell": 2}, "mean_difference": 0.123, "mean_absolute_difference_as_percent_of_the_mean_size": 3.7, "mean_absolute_difference_in_changes_between_members_as_percent_of_their_mean_size": 5.2}, "CCSD(T) against ωB97M-V": {"on_each_member's_sign": {"agree": 7, "disagree": 0}, "on_each_pair's_order": {"agree": 21, "disagree": 0}, "mean_difference": 0.04, "mean_absolute_difference_as_percent_of_the_mean_size": 1.2, "mean_absolute_difference_in_changes_between_members_as_percent_of_their_mean_size": 4.3}}}]}